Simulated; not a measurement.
{"formula": "C14H18Ag2I4N2", "space_group": "P-1", "property": "core-level binding energy in X-ray photoemission", "of": {"line": "I 3d5/2"}, "method": {"name": "HSE06 without the valence electrons' spin–orbit coupling, with a core electron taken out of one atom in a supercell of 80 atoms, and the valence electrons relaxed (ΔSCF)", "program": "dft", "known_error": "In our tests without moments, this calculation in HSE06 put 15 measured lines of elements past Ti too low by 0.4 to 2.8 eV, so only differences between one element's crystals should be set against measurements."}, "notes": ["The hole leaves the supercell charged. The DFT code adds 0.54 eV for its periodic images, with the electrons' permittivity of 3.2 to 3.8 that it gives in r²SCAN.", "Counted from the valence band's top, an energy tells as much of that top as of the atom's charge, and a spectrum that is counted from the Fermi level would lie higher.", "If the valence band's top is mainly of the p states of I, spin–orbit coupling would raise it, and the energy with it, by tenths of an eV.", "The sites of I are numbered as the structure lists them, and a value without a site is the mean over its atoms.", "The energies are the calculation's own, with no measured line to set their scale. In the supercell, the DFT code's search for a lower state of the electrons was off. Satellites, vibrations and surfaces are left out.", "The remaining notes are on the crystal's structure and ground state.", "r²SCAN+rVV10 puts Cu's and Ag's filled d levels too high, so such a compound's gap is typically 0.6 to 1.1 eV too narrow, and can close.", "With spin–orbit coupling a gap in r²SCAN+rVV10 is usually too narrow, so it needn't be nearer the real one than the gap without."], "structure": {"cell": {"a": 7.229, "b": 8.255, "c": 9.219, "alpha": 90.7, "beta": 92.15, "gamma": 107.62}, "sites": [["Ag", "2i", 0.2429, 0.0056, 0.0051], ["C", "2i", 0.1106, 0.3398, 0.2548], ["C", "2i", 0.1227, 0.3616, 0.4051], ["C", "2i", 0.2257, 0.4662, 0.1705], ["C", "2i", 0.2517, 0.5061, 0.4677], ["C", "2i", 0.3534, 0.6083, 0.2378], ["C", "2i", 0.4219, 0.9231, 0.4672], ["C", "2i", 0.4933, 0.2225, 0.5478], ["N", "2i", 0.3664, 0.6248, 0.3838], ["H", "2i", 0.0136, 0.2248, 0.2041], ["H", "2i", 0.0369, 0.2661, 0.4755], ["H", "2i", 0.2198, 0.4548, 0.0532], ["H", "2i", 0.2703, 0.5313, 0.5841], ["H", "2i", 0.2991, 0.8869, 0.5387], ["H", "2i", 0.3693, 0.9531, 0.3612], ["H", "2i", 0.3667, 0.1879, 0.6151], ["H", "2i", 0.4497, 0.7101, 0.1786], ["H", "2i", 0.451, 0.2578, 0.4408], ["I", "2i", 0.0525, 0.1764, 0.8066], ["I", "2i", 0.4096, 0.7737, 0.8593]], "relaxed_in": "r²SCAN+rVV10", "starting_structure": "a measured one from the Crystallography Open Database"}, "values": {"binding_energy_from_the_valence_band_top_eV": 614.76, "binding_energy_from_the_valence_band_top_by_site_eV": {"I1": 614.8, "I2": 614.72}, "counted_from": "the valence band's top"}, "ground_state": {"method": "r²SCAN+rVV10", "program": "dft", "energy_above_hull_meV_per_atom": 146, "magnetic_order": "none"}, "notes_on_the_results": {"notes": ["The same calculation in plain r²SCAN gives a mean of 618.04 eV. Part of that difference is the core's own, and alike in all of the element's crystals."]}, "run_times": {"this_property": ["HSE06 single point (40 atoms, 16 k-points): 37 s on 16 vCPUs (Intel Xeon).", "r²SCAN DFPT permittivity and Born charges with their ground state (40 atoms, 48 k-points, further k-points of its own for the field's response): 27 s on 16 vCPUs (AMD EPYC).", "pydefect, image-charge correction: 2 s on 4 vCPUs (AMD EPYC).", "HSE06 ΔSCF core-level binding energy from a ground state and a spin-polarised core-hole run, 2 runs (80 atoms, 8 k-points): 27 to 29 min each on 32 vCPUs (Intel Xeon).", "r²SCAN+rVV10 single point (40 atoms, 16 k-points): 11 s on 16 vCPUs (Intel Xeon).", "r²SCAN single point (40 atoms, 16 k-points): 7 s on 16 vCPUs (Intel Xeon).", "r²SCAN ΔSCF core-level binding energy from a ground state and a spin-polarised core-hole run, 2 runs (80 atoms, 8 k-points): 2.6 min each on 16 vCPUs (Intel Xeon).", "Together these used 32 vCPU-hours."]}}